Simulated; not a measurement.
{"formula": "La2ZnO4", "space_group": "C2/m", "property": "orbital make-up of the electronic states", "method": {"name": "r²SCAN, with Löwdin's projections of the states", "program": "our DFT code", "known_error": "In our tests on 61 crystals, our DFT code and VASP agreed within 0.05 eV on a centre and 1 point on a share nine times in ten, but another choice of orbitals often changes a share by 10 to 60% of itself, and typically moves a centre by 0.1 eV, or by 0.3 for an early metal's d and 0.7 for a metal's p."}, "notes": ["Our DFT code projects the states on free atoms' orbitals, made orthogonal by Löwdin's method, and our own script averages over energy, so counts and shares are approximate.", "A shell's centre is the mean energy of the middle 80% of its filled states, over all its element's atoms, and its marks are the means around their 10% and 90% points. Its count includes its share of the bonds, so a formally empty shell has one too.", "What a shell has below the lowest energy that is counted, as in the 2s bands of N, O and F, is left out, so its count can be short.", "In our tests against measurement (in arXiv:1505.05245 and arXiv:2007.11150), r²SCAN put the d states of Zn and Cd 1.6 to 3.2 eV too high.", "Energies are from the valence-band top, and states are counted down to −12 eV, or −17 for Zn 3d. A shell may have gaps between its marks, so its centre is a mean and needn't be a level. Weight in a distant band can pull a mark far out, and the centre too.", "The shares of the highest filled and the lowest empty state are means over any states that are degenerate with them. Those within 0.3 eV can differ, since a flatter band nearby can outweigh that state.", "The d shell of La is wide enough to take in part of the neighbours' states, so its weight in the filled states can be too high.", "The f shell of La is empty in the free atom, so its count is mixed in from other states, and its weight in the filled states depends much on the projection.", "r²SCAN puts the empty f levels of La too low, so their share of the lowest empty states can be too high.", "The remaining notes are on the crystal's structure and ground state.", "The gap in r²SCAN is typically 20 to 30% too narrow, by our tests."], "caution": "Some of these results are doubtful; see the notes after them.", "values": {"filled_shells": {"La 5d": {"electrons_per_atom": 1.2, "centre_eV": -1.98, "lower_mark_eV": -3.4, "upper_mark_eV": -0.8}, "La 4f": {"electrons_per_atom": 0.2, "centre_eV": -1.05, "lower_mark_eV": -2.5, "upper_mark_eV": -0.2}, "Zn 3d": {"electrons_per_atom": 9.9, "centre_eV": -5.11, "lower_mark_eV": -5.4, "upper_mark_eV": -3.6}, "O 2p": {"electrons_per_atom": 4.9, "centre_eV": -1.4, "lower_mark_eV": -3.2, "upper_mark_eV": -0.3}}, "shares_within_0.3_eV_of_the_valence_band_top_percent": {"O 2p": 85, "Zn 3d": 5, "La 4f": 3, "La 5d": 2, "the rest": 5}, "shares_within_0.3_eV_of_the_conduction_band_bottom_percent": {"O 2p": 8, "La 4f": 6, "La 5d": 6, "Zn 3d": 2, "the rest": 77}, "shares_of_the_highest_filled_state_percent": {"O 2p": 86, "Zn 3d": 4, "La 4f": 4, "La 5d": 2, "the rest": 4}, "shares_of_the_lowest_empty_state_percent": {"O 2p": 6, "La 4f": 6, "La 5d": 5, "Zn 3d": 2, "the rest": 80}}, "structure": {"cell": {"a": 13.957, "b": 3.816, "c": 10.078, "beta": 118.47}, "sites": [["La", "4i", 0.1161, 0, 0.4512], ["La", "4i", 0.3482, 0, 0.1868], ["Zn", "4i", 0.341, 0, 0.7846], ["O", "4i", 0.0756, 0, 0.6561], ["O", "4i", 0.2588, 0, 0.3637], ["O", "4i", 0.2907, 0, 0.9221], ["O", "4i", 0.4447, 0, 0.7211]], "relaxed_in": "r²SCAN", "starting_structure": "a guess, made by putting other elements into another crystal's structure, and relaxing or resizing it with learned potentials"}, "ground_state": {"method": "r²SCAN", "program": "our DFT code", "energy_above_hull_meV_per_atom": 47, "magnetic_order": "none"}, "notes_on_the_results": {"notes": ["The rest of the states lies in shells that aren't named, such as most elements' outer s, or in no orbital, as between the atoms. At the conduction-band bottom it is so large that the named shells are a poor description. Most metals' empty p shells aren't projected on, so their neighbours' counts and shares take in part of that weight.", "The remaining notes are on the crystal's structure and ground state.", "Another structure of this formula, one from the Materials Project in space group Pnma, lies 10 meV per atom below the crystal."]}, "run_times": {"this_property": ["Our DFT code, r²SCAN single point with density of states (14 atoms, 7×7×7 k-mesh, 16×16×16 k-mesh for the density of states): 1.7 min on 16 vCPUs (AMD EPYC)."]}}